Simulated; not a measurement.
{"formula": "Cr2IrAl2B2", "space_group": "Cmmm", "property": "magnetic ordering temperature, exchange couplings and magnons", "method": {"name": "r²SCAN linear response, with a classical Monte Carlo", "program": "The DFT code and UppASD 6.0.2"}, "notes": ["The spins are turned slightly, with all the electrons free to relax, and the energy is mapped on E = −Σ J e·e over pairs of unit vectors, so a positive J favours parallel spins.", "The model leaves out anisotropy, which can hold a collinear order against a small gain.", "The Curie–Weiss temperature is much rougher than an ordering temperature, and can have the wrong sign where couplings compete.", "A coupling's neighbours are the number of such pairs that an atom of its first site has, on average.", "The values leave out spin–orbit coupling.", "The remaining notes are on the crystal's structure and ground state.", "r²SCAN puts the magnetic metals Cr, Fe and Co too low in energy beside many of their compounds, so one that has been made can seem unstable, most of all where that element is among its competing phases."], "caution": "Some of these results are doubtful; see the notes after them.", "values": {"curie_temperature_K": null, "mean_field_temperature_K": null, "curie_weiss_temperature_K": 47, "model_keeps_the_order": false, "magnon_bandwidth_meV": null, "mean_spins_with_what_they_induce_μB": {"Cr": 0.41}, "chief_couplings": [{"pair": "Cr–Cr", "distance_Å": 2.67, "neighbours": 2, "J_meV": -1.03}, {"pair": "Cr–Cr", "distance_Å": 2.94, "neighbours": 2, "J_meV": -3.67}, {"pair": "Cr–Cr", "distance_Å": 2.95, "neighbours": 2, "J_meV": 4.86}, {"pair": "Cr–Cr", "distance_Å": 3.98, "neighbours": 4, "J_meV": 3.43}, {"pair": "Cr–Cr", "distance_Å": 4.16, "neighbours": 4, "J_meV": 0.97}, {"pair": "Cr–Cr", "distance_Å": 4.93, "neighbours": 2, "J_meV": -1.22}, {"pair": "Cr–Cr", "distance_Å": 6.23, "neighbours": 1, "J_meV": -1.17}, {"pair": "Cr–Cr", "distance_Å": 6.89, "neighbours": 4, "J_meV": 0.93}]}, "structure": {"cell": {"a": 2.935, "b": 16.908, "c": 2.955}, "sites": [["Cr", "4i", 0, 0.1841, 0], ["Ir", "2a", 0, 0, 0], ["Al", "4j", 0, 0.4113, 0.5], ["B", "4j", 0, 0.2789, 0.5]], "relaxed_in": "r²SCAN", "starting_structure": "a calculated one, made by putting other elements into a structure from the Materials Project or the Crystallography Open Database and relaxing it with the learned potential PET-OMat"}, "ground_state": {"method": "r²SCAN", "program": "dft", "energy_above_hull_meV_per_atom": 24, "magnetic_order": "ferromagnetic", "kind_of_order_is_decided_in_this_method": false}, "notes_on_the_results": {"notes": ["In this calculation it is a metal.", "All of one atom's couplings add up to: Cr +12.2 meV. The model fades them out between 12 and 24 Å, and each sum is of the faded ones, though the chief couplings are given whole. Couplings that aren't listed change these sums markedly.", "Cooled in UppASD, the model ends in a spiral with a period of about 11 Å, 4.4 meV per spin below this order. That gain is 41.7% of the cooled state's energy. In that state the Cr–Cr pairs at 2.94 Å that are parallel in this order have a mean cosine of −0.10, and the Cr–Cr pairs at 3.98 Å that are parallel in this order have a mean cosine of +0.67.", "In a classical Monte Carlo (UppASD) the cooled state orders at 49 K, against 80 K in mean field. Since that state isn't the collinear order that was calculated, neither of its temperatures is given as a value. Couplings from small turns may not hold so far from the calculated order, so they suggest only that turning some spins would lower it. Moments this small change their size as they turn, which the model leaves out, so the temperatures may be wrong by a factor of two or more.", "The response is on a k-mesh of 1,836 points, with a smearing of 0.1 eV.", "A metal's distant couplings converge slowly. In our test on 142 metals of up to 16 atoms, by the force theorem, a k-mesh 1.5 times as fine, with the couplings faded out by 36 Å, changed the mean-field temperature by a median 1%. It changed those stiffnesses and magnon speeds that we would give as values by a median 3%, and one in ten by over 14%, and it reversed the order's stability against small turns in 9 of the metals.", "The remaining notes are on the crystal's structure and ground state.", "The magnetic order is undecided, since the lowest states are too close to rank with confidence. DFT often gives a metal weak moments that the real one lacks, so this one's may not be real."]}, "run_times": {"this_property": ["r²SCAN single point (7 atoms, 243 k-points, spin-polarised, light settings): 8 s on 4 vCPUs (AMD EPYC).", "r²SCAN single point with exchange couplings (7 atoms, 1,836 k-points, spin-polarised): 16 min on 8 vCPUs (Intel Xeon).", "UppASD, classical Heisenberg Monte Carlo temperature scan with the model's ground state (2 spins and 1,579 couplings per cell, supercells of some thousands of spins): 8.8 min on 4 vCPUs (AMD EPYC).", "Together these used 2.7 vCPU-hours."]}}